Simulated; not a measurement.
{"formula": "C9H20LiN3O2S", "space_group": "P-1", "property": "spin–orbit splittings at the band edges", "method": {"name": "r²SCAN with spin–orbit coupling", "program": "dft", "known_error": "In our tests on 11 semiconductors with no atom heavier than tellurium, r²SCAN's split-off energies were typically 5% under the measured ones (in Carrier and Wei, arXiv:cond-mat/0403409), while its gaps are usually too narrow, and its spin splittings have had only one test against measurement (Sakano et al., arXiv:1205.3005)."}, "notes": ["The bands, and so the gap, were made self-consistent with spin–orbit coupling, with no atom moved.", "The crystal has an inversion, which with time reversal keeps every level twofold, so no band's spins are split.", "Coordinates of k are in the reciprocal axes of the conventional cell.", "The remaining notes are on the crystal's structure and ground state.", "In a crystal of molecules, the gap in r²SCAN+rVV10 was typically 35 to 45% narrower than by G₀W₀ in our tests."], "values": {"r²SCAN_gap_without_the_coupling_eV": 4.26, "r²SCAN_gap_with_the_coupling_eV": 4.26, "valence_top_at": "zone-boundary point k = (0.5, 0.5, 0)", "conduction_bottom_at": "near k = (0.33, 0.5, 0.33)", "valence_spin_splitting_meV": 0, "valence_spin_splitting_coefficient_α_eV_Å": 0, "conduction_spin_splitting_meV": 0, "conduction_spin_splitting_coefficient_α_eV_Å": 0}, "structure": {"cell": {"a": 8.517, "b": 8.586, "c": 10.638, "alpha": 84.73, "beta": 70.01, "gamma": 61.88}, "sites": [["Li", "2i", 0.0206, 0.3205, 0.3358], ["C", "2i", 0.1151, 0.8104, 0.8326], ["C", "2i", 0.1522, 0.9591, 0.2149], ["C", "2i", 0.1774, 0.5237, 0.1345], ["C", "2i", 0.1871, 0.1958, 0.563], ["C", "2i", 0.1893, 0.1796, 0.068], ["C", "2i", 0.2853, 0.1684, 0.6483], ["C", "2i", 0.3357, 0.2036, 0.1028], ["C", "2i", 0.3758, 0.354, 0.2605], ["C", "2i", 0.4205, 0.7364, 0.4501], ["O", "2i", 0.2271, 0.4898, 0.631], ["O", "2i", 0.3691, 0.3123, 0.7993], ["N", "2i", 0.0622, 0.1451, 0.1871], ["N", "2i", 0.0993, 0.2226, 0.492], ["N", "2i", 0.2443, 0.3587, 0.1995], ["H", "2i", 0.0629, 0.9374, 0.3088], ["H", "2i", 0.0715, 0.5356, 0.0936], ["H", "2i", 0.0924, 0.8881, 0.9199], ["H", "2i", 0.1109, 0.6352, 0.2089], ["H", "2i", 0.1045, 0.2997, 0.0284], ["H", "2i", 0.1876, 0.6697, 0.8463], ["H", "2i", 0.1758, 0.8714, 0.1336], ["H", "2i", 0.2061, 0.8392, 0.7438], ["H", "2i", 0.2891, 0.9212, 0.2238], ["H", "2i", 0.2596, 0.0729, -0.0127], ["H", "2i", 0.2949, 0.5305, 0.0524], ["H", "2i", 0.3016, 0.4643, 0.3376], ["H", "2i", 0.3341, 0.0481, 0.6982], ["H", "2i", 0.3217, 0.871, 0.4386], ["H", "2i", 0.3774, 0.6421, 0.4317], ["H", "2i", 0.4142, 0.0871, 0.1494], ["H", "2i", 0.4273, 0.2308, 0.3087], ["H", "2i", 0.4375, 0.2156, 0.0105], ["H", "2i", 0.4304, 0.7262, 0.5502], ["H", "2i", 0.4971, 0.364, 0.1859], ["S", "2i", 0.3511, 0.3185, 0.6678]], "relaxed_in": "r²SCAN+rVV10", "starting_structure": "a measured one from the Crystallography Open Database"}, "ground_state": {"method": "r²SCAN+rVV10", "program": "dft", "energy_above_hull_meV_per_atom": 196, "magnetic_order": "none"}, "notes_on_the_results": {"notes": ["Without the coupling, neither edge is a threefold level that lies clear of the other bands, so no split-off energy is given.", "The remaining notes are on the crystal's structure and ground state.", "Its volume ends 5% smaller than in the measured structure from which it began. The calculation leaves out thermal and zero-point expansion."]}, "run_times": {"this_property": ["r²SCAN single point, 2 runs (72 atoms): 14 s (18 k-points) and 34 s (75 k-points) on 16 vCPUs (Intel Xeon).", "r²SCAN single point with band energies, 3 runs (72 atoms, 18 k-points): from 19 s (bands at 15 k-points) to 53 s (bands at 98 k-points) on 16 vCPUs, summing to 1.7 min.", "r²SCAN+SOC single point with band energies (72 atoms, 18 k-points, with a search for the band edges over many further k-points): 45 s on 16 vCPUs (Intel Xeon).", "Together these used 53 vCPU-minutes."]}}